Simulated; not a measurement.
{"material": "amorphous Al₆₀Si₂₁B₁₉ oxynitride with 12% N", "family": "silicate glasses and oxynitrides", "design": {"base": "Al", "second": "Si", "second_percent": 21, "third": "B", "third_percent": 19, "fourth": null, "fourth_percent": 0, "nitrogen": 12}, "nominal_atomic_percent": {"Al": 23.86, "B": 7.56, "N": 7.23, "O": 53.0, "Si": 8.35}, "method": "One cell of this glass, which learned potentials quenched from the melt and DFT then relaxed. One cell's values scatter about the glass's. Springs kept the hot anions from pairing. So fast a quench leaves more disorder than a real glass has, and the composition may really crystallise or unmix. VASP then calculated the cells in r²SCAN+rVV10 at one k-point, without spin. A cell counts as relaxed if no force is over 0.15 eV/Å. A learned potential proposes how the ions follow a strain or a field, and directions in which it slides are pinned. That can leave one cell's modulus a fifth too high. The moduli are Voigt's averages, an upper bound. Neighbours are counted within 1.32 times the cation's usual distance to its three nearest anions, and their means are over the cations. The mean bond length averages each kind of bond's median. The formation energy is from the elements' crystals and molecules, whose runs had their own cutoff and k-meshes, with no correction. The electrons' responses are plain r²SCAN's. The spectrum is of independent electrons on a finer mesh, with the empty bands raised by HSE06's shift. Tauc's line is fitted where α is 30,000 to 200,000 per cm, and no gap is given where it ends well below the cells' lowest transitions. The index is at 633 nm, from ε∞ in a finite field, with that spectrum's dispersion.", "check_against_measurements": {"summary": "Against measurements on dense films and bulk glasses of oxides and oxynitrides, this method's mean error, and its root-mean-square error in a change, were: density 1% low and 5% (45 cases); Young's modulus 18% low and 21% (29 cases); index 1% high and 3% (34 cases); dielectric constant κ 3% low and 37% (76 cases); Tauc gap 13% low and 23% (31 cases, and 1 with no value). Over amorphous materials of all sorts, they were 1% high and 2% for 50 bond lengths, and 1% high and 13% for 53 coordination numbers. No formation energy or thermal conductivity was compared.", "properties": {"density": {"bar": "met", "least_change_taken_as_resolved": "12%"}, "Young's modulus": {"bar": "missed, with an error in a change of 21% (23% among films), against a bar of 11% and 64% for predicting no change", "least_change_taken_as_resolved": "26%"}, "refractive index": {"bar": "missed, with an error in a change of 4.1% among films, against a bar of 3.5% and 19% for predicting no change", "least_change_taken_as_resolved": "7%"}, "dielectric constant κ": {"bar": "missed, with an error in a change of 37% (45% among films), against a bar of 15% and 90% for predicting no change", "least_change_taken_as_resolved": "57%"}, "Tauc gap": {"bar": "missed, with an error in a change of 23%, against a bar of 9% and 39% for predicting no change", "least_change_taken_as_resolved": "26%"}, "mean bond length": {"bar": "missed, with an error in a change of 2.7% among films, against a bar of 2% and 22% for predicting no change", "least_change_taken_as_resolved": "4%"}, "mean coordination number": {"bar": "missed, with an error in a change of 13% (15% among films), against a bar of 10% and 69% for predicting no change", "least_change_taken_as_resolved": "17%"}}}, "atoms_in_the_cell": {"Al": 24, "B": 7, "N": 7, "O": 52, "Si": 8}, "density_g_per_cm3": 2.897, "youngs_modulus_gpa": 132.151, "mean_coordination": 4.154, "mean_bond_length_angstrom": 1.73, "formation_energy_ev_per_atom": -2.774, "static_dielectric_constant": 7.659, "refractive_index": 1.678, "tauc_gap_ev": 5.88, "bulk_modulus_gpa": 85.637, "shear_modulus_gpa": 53.166, "electronic_dielectric_constant": 2.771, "hse06_gap_between_levels_at_gamma_ev": 4.892, "failures": [], "structure_from_the_learned_potential": {"cubic_cell_side_angstrom": 10.256, "positions_angstrom": {"Al": [[8.919, 7.293, 2.932], [6.712, 2.675, 8.393], [3.168, 6.272, 7.501], [2.334, 6.673, 0.292], [1.297, 4.931, 3.098], [6.552, 0.598, 6.143], [3.83, 6.426, 4.497], [9.752, 7.75, 10.034], [7.01, 3.665, 2.383], [5.882, 6.188, 6.996], [7.468, 10.03, 3.166], [9.032, 3.602, 10.176], [2.557, 8.704, 5.366], [4.991, 5.774, 1.614], [7.714, 2.723, 4.952], [5.601, 7.203, 9.559], [10.204, 9.776, 4.28], [10.008, 0.652, 10.01], [4.061, 9.253, 8.252], [2.809, 1.122, 6.118], [4.661, 2.418, 1.658], [0.572, 5.305, 8.615], [8.485, 6.177, 7.398], [7.307, 9.76, 9.153]], "B": [[1.12, 4.149, 0.889], [10.077, 1.507, 6.143], [7.74, 6.011, 0.974], [3.236, 0.681, 3.279], [1.237, 1.909, 8.017], [1.236, 7.239, 3.638], [7.117, 1.131, 0.816]], "N": [[1.151, 2.091, 6.539], [9.83, 0.088, 6.082], [9.186, 9.365, 9.159], [0.76, 3.463, 2.104], [1.114, 8.433, 4.317], [5.664, 6.964, 5.4], [0.471, 4.095, 9.905]], "O": [[8.643, 7.063, 1.118], [4.113, 6.7, 0.41], [9.497, 6.434, 8.904], [2.197, 4.405, 6.889], [3.156, 9.321, 9.779], [2.834, 9.712, 6.873], [0.868, 4.259, 4.639], [1.207, 0.49, 0.611], [6.218, 8.91, 3.414], [2.794, 7.007, 6.009], [2.352, 6.389, 3.463], [1.012, 7.734, 0.573], [5.248, 4.058, 1.68], [3.951, 1.817, 3.09], [0.087, 1.603, 8.602], [2.697, 0.418, 4.519], [5.909, 8.896, 9.562], [9.33, 2.603, 5.767], [10.223, 0.991, 3.287], [6.859, 6.541, 8.377], [7.272, 0.978, 4.515], [8.854, 8.965, 3.431], [10.037, 4.861, 7.07], [7.101, 1.219, 9.667], [3.946, 2.43, 6.277], [4.435, 7.451, 8.08], [5.221, 6.099, 3.269], [6.79, 2.278, 6.645], [5.365, 9.656, 5.844], [2.064, 6.224, 8.828], [2.489, 1.975, 8.567], [0.182, 6.471, 3.09], [7.957, 3.72, 8.864], [8.05, 4.659, 1.183], [3.864, 8.306, 4.22], [3.804, 1.465, 0.375], [3.801, 4.648, 4.776], [7.334, 5.371, 6.147], [8.483, 2.9, 3.156], [3.072, 10.037, 2.237], [8.957, 7.799, 6.749], [6.454, 6.337, 0.715], [4.519, 5.029, 7.234], [7.574, 0.011, 1.396], [7.519, 9.98, 7.376], [4.772, 0.629, 8.194], [7.777, 6.22, 3.559], [5.091, 3.039, 9.011], [6.449, 2.06, 1.59], [2.091, 5.134, 1.229], [9.217, 1.978, 0.841], [6.609, 4.019, 4.158]], "Si": [[5.387, 8.506, 4.701], [0.715, 3.854, 6.135], [4.058, 1.83, 8.979], [3.675, 3.998, 6.199], [6.571, 5.735, 4.492], [9.068, 9.315, 7.24], [2.724, 0.058, 0.688], [9.86, 2.298, 2.442]]}}, "structure_relaxed_by_dft": {"cubic_cell_side_angstrom": 10.249, "positions_angstrom": {"Al": [[8.917, 7.285, 2.92], [6.702, 2.687, 8.385], [3.159, 6.257, 7.498], [2.327, 6.676, 0.294], [1.295, 4.925, 3.08], [6.543, 0.605, 6.133], [3.832, 6.421, 4.494], [9.737, 7.75, 10.028], [7.012, 3.671, 2.39], [5.867, 6.216, 7.004], [7.461, 10.025, 3.159], [9.026, 3.604, 10.167], [2.556, 8.7, 5.363], [4.969, 5.765, 1.614], [7.714, 2.725, 4.956], [5.597, 7.199, 9.564], [10.196, 9.762, 4.275], [9.997, 0.656, 9.995], [4.076, 9.24, 8.258], [2.819, 1.109, 6.123], [4.669, 2.408, 1.665], [0.568, 5.302, 8.608], [8.476, 6.17, 7.398], [7.297, 9.764, 9.14]], "B": [[1.124, 4.134, 0.882], [10.078, 1.502, 6.143], [7.732, 6.004, 0.971], [3.232, 0.662, 3.282], [1.24, 1.922, 8.014], [1.232, 7.217, 3.651], [7.131, 1.142, 0.811]], "N": [[1.162, 2.089, 6.532], [9.83, 0.085, 6.076], [9.178, 9.361, 9.146], [0.776, 3.444, 2.099], [1.099, 8.406, 4.331], [5.662, 6.967, 5.39], [0.478, 4.084, 9.892]], "O": [[8.63, 7.065, 1.111], [4.104, 6.701, 0.408], [9.489, 6.429, 8.903], [2.199, 4.408, 6.879], [3.155, 9.301, 9.776], [2.835, 9.699, 6.879], [0.873, 4.258, 4.627], [1.203, 0.498, 0.608], [6.204, 8.913, 3.397], [2.813, 7.008, 6.005], [2.353, 6.374, 3.471], [1.004, 7.738, 0.576], [5.241, 4.052, 1.688], [3.954, 1.796, 3.093], [0.082, 1.596, 8.583], [2.69, 0.399, 4.528], [5.888, 8.902, 9.536], [9.333, 2.607, 5.764], [10.226, 0.984, 3.287], [6.861, 6.545, 8.383], [7.274, 0.978, 4.51], [8.847, 8.957, 3.42], [10.03, 4.864, 7.061], [7.1, 1.231, 9.65], [3.947, 2.421, 6.282], [4.443, 7.431, 8.071], [5.216, 6.096, 3.267], [6.787, 2.282, 6.64], [5.353, 9.657, 5.835], [2.054, 6.228, 8.824], [2.483, 2.004, 8.588], [0.18, 6.452, 3.077], [7.951, 3.731, 8.855], [8.057, 4.654, 1.182], [3.852, 8.302, 4.205], [3.804, 1.453, 0.385], [3.818, 4.643, 4.776], [7.33, 5.386, 6.147], [8.488, 2.9, 3.157], [3.06, 10.01, 2.239], [8.941, 7.792, 6.74], [6.441, 6.323, 0.717], [4.523, 5.026, 7.232], [7.581, 0.014, 1.388], [7.511, 9.976, 7.361], [4.761, 0.635, 8.192], [7.769, 6.212, 3.538], [5.084, 3.046, 9.019], [6.455, 2.065, 1.592], [2.092, 5.136, 1.23], [9.206, 1.983, 0.836], [6.616, 4.02, 4.163]], "Si": [[5.376, 8.507, 4.688], [0.711, 3.85, 6.124], [4.049, 1.836, 8.985], [3.683, 3.992, 6.2], [6.573, 5.737, 4.497], [9.062, 9.311, 7.232], [2.717, 0.048, 0.691], [9.859, 2.29, 2.44]]}}, "run_times": ["melt and quench on the learned potential PET-MAD-S 1.6 (with VASP's single points, to correct its pressure), 6 runs (98 to 101 atoms): 7,888 to 10,934 s each on 4 vCPUs (AMD EPYC).", "r²SCAN+rVV10 relaxation in VASP, 6 runs (98 to 101 atoms): 230 to 337 s each on 16 vCPUs (AMD EPYC, Intel Xeon).", "r²SCAN response to a field in VASP, 4 runs (98 to 101 atoms): 750 to 1,447 s each on 16 vCPUs (AMD EPYC).", "r²SCAN+rVV10 force constants in VASP, 4 runs (98 to 101 atoms): 556 to 1,083 s each on 16 vCPUs (AMD EPYC).", "r²SCAN+rVV10 elastic constants in VASP, 6 runs (98 to 101 atoms): 744 to 1,086 s each on 16 vCPUs (AMD EPYC, Intel Xeon).", "HSE06 levels in VASP, 4 runs (98 to 101 atoms): 122 to 211 s each on 16 vCPUs (AMD EPYC, Intel Xeon).", "r²SCAN optical spectrum in VASP, 4 runs (98 to 101 atoms): 415 to 794 s each on 16 vCPUs (AMD EPYC)."]}